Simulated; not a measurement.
{"guest": "As", "face": "NiAl(100)", "about": "As in place of Al, from the face inwards. That bears on whether it gathers at the face of a growing film of NiAl, or is buried in it. The face was cut from the crystal with a = 2.88 Å, with Al outermost.", "method": "Plane-wave PAW DFT in VASP 6.6.1, with its usual datasets at 450 eV. rev-vdW-DF2 made the structures, from the proposals of the learned potential PET-MAD. RPBE, BEEF-vdW and r²SCAN+rVV10 are single points on those, with all lengths scaled to each one's own lattice. The face is an ideal one, in a small cell with no other defect, and energies are electronic unless they say otherwise. The slab is Al40Ni32, 11.5 Å thick with its lowest 24 atoms held, in a cell of 0.66 nm² by 25 Å. Its k-mesh is 3×3 for structures and 4×4 shifted for energies, which are extrapolated from a Gaussian smearing of 0.2 eV, and have a dipole correction. The slab's runs have no spin, and each state was tested for a magnet from one start in rev-vdW-DF2. Against rev-vdW-DF2's, lengths are +1.3% in RPBE, +0.7% in BEEF-vdW, -0.7% in r²SCAN+rVV10. The guest is counted from AsH3 less 3/2 H2, in the gas, and the atom that it replaces from solid Al, which needn't be in equilibrium with this compound.", "search": "One Al atom was replaced in each of 3 of its planes. At each site, PET-MAD relaxed 32 starts up to 1.5 Å off the site, and DFT the lowest one or two that stayed within 2.4 Å of it and left the other atoms on theirs. Any structure in which whole planes of the film had slid was set aside, even if lower, since these values are for the unfaulted film. The guest may be lower between the atoms, on top of the face, or where a neighbour has filled the site, none of which is sought here, and nor is any barrier.", "known_errors": ["Our check against measurements, mostly quoted ones, had only lone atoms in pure metals, with no halogen and only two on a lattice site. It added the interstitials' zero-point energies. For the deepest H's energy against the enthalpy of solution in the bulk, in 14 cases (H), rev-vdW-DF2 was off by a mean 0.11 eV (24% of their mean size), and by 21% in the changes between them, which met our mark. The first figure is 42% in RPBE, 52% in BEEF-vdW and 23% in r²SCAN+rVV10. For the face's state against the deepest, beside the enthalpy of segregation, in 15 cases (C, S, Si and H), rev-vdW-DF2 was off by a mean 0.29 eV (23% of their mean size), and by 56% in the changes between them, which missed our mark. The first figure is 25% in RPBE, 25% in BEEF-vdW and 30% in r²SCAN+rVV10. Those on a lattice site were off by 0.70 eV (50%) and 0.75 eV (79%), against measurements that we had marked beforehand as weak.", "In random samples, the differences between a case's states and tops moved by a mean 0.01 eV (1% of their mean size) and at most 0.10 eV, in 174 cases, with two more k-points each way in rev-vdW-DF2. Lone atoms' formation energies then moved by a mean 0.01 eV (1% of their mean size) and at most 0.14 eV, in 171 cases. The Bader charges' grid wasn't tested.", "Our DFT code, a second code with its own datasets, differed on the energies between states and tops by a mean 0.02 eV (1% of their mean size) and at most 0.14 eV, in 122 cases, and in r²SCAN+rVV10 by a mean 0.02 eV (1% of their mean size) and at most 0.15 eV, in 122 cases. It didn't repeat the formation energies.", "On lattice sites, a larger slab moved those differences in rev-vdW-DF2 by a mean 0.11 eV (13% of their mean size) and at most 0.53 eV, in 18 cases, and the formation energies by a mean 0.09 eV (5% of their mean size) and at most 0.59 eV, in 20 cases.", "Between the atoms, a larger slab moved those differences in rev-vdW-DF2 by a mean 0.08 eV (4% of their mean size) and at most 0.37 eV, in 9 cases, and the formation energies by a mean 0.05 eV (4% of their mean size) and at most 0.20 eV, in 9 cases.", "With three times the starts, on the same potential, 1 of 119 states and 1 of 15 tops were new or over 0.05 eV lower."], "sites": [{"site_under_the_outermost_atoms_Å": 0.0, "the_guest_lies": "in the site", "formation_energy_eV": {"rev-vdW-DF2": -0.88, "RPBE": -0.47, "BEEF-vdW": -0.82, "r²SCAN+rVV10": -0.66, "range": "0.41 eV, 58% of their mean size", "signs": "agree"}, "energy_over_that_at_5.7_Å_eV": {"rev-vdW-DF2": -1.78, "RPBE": -1.84, "BEEF-vdW": -1.89, "r²SCAN+rVV10": -1.88, "range": "0.11 eV, 6% of their mean size", "signs": "agree"}, "in_rev-vdW-DF2": {"move_off_the_site_Å": 0.16, "height_over_the_clean_face's_outermost_atoms_Å": 0.16, "nearest_neighbours_Å": {"Ni": [2.52, 2.52, 2.52, 2.52], "Al": [2.91, 2.92, 2.92, 2.92, 3.01]}, "bader_charge_e": -0.45, "largest_move_of_a_film_atom_Å": 0.04, "it_and_its_neighbours_Å": "As 0.00 0.00 0.16; Ni -2.01 0.00 -1.35; Ni 0.00 2.01 -1.35; Ni 2.01 0.00 -1.36; Ni 0.00 -2.01 -1.36; Al 2.06 -2.06 -0.01; Al -2.06 -2.06 -0.01; Al 2.06 2.06 -0.01; Al -2.06 2.07 -0.01; Al 0.00 0.00 -2.84"}}, {"site_under_the_outermost_atoms_Å": 2.9, "the_guest_lies": "in the site", "formation_energy_eV": {"rev-vdW-DF2": 0.88, "RPBE": 1.35, "BEEF-vdW": 1.04, "r²SCAN+rVV10": 1.29, "range": "0.47 eV, 41% of their mean size", "signs": "agree"}, "energy_over_that_at_5.7_Å_eV": {"rev-vdW-DF2": -0.02, "RPBE": -0.02, "BEEF-vdW": -0.03, "r²SCAN+rVV10": 0.08, "range": "0.11 eV, of values near zero", "signs": "too near zero to tell"}, "in_rev-vdW-DF2": {"move_off_the_site_Å": 0.02, "height_over_the_clean_face's_outermost_atoms_Å": -2.84, "nearest_neighbours_Å": {"Ni": [2.49, 2.49, 2.5, 2.5, 2.52, 2.52, 2.54, 2.54], "Al": [2.9, 2.92, 2.93, 2.93, 2.94, 2.94]}, "bader_charge_e": -0.34, "largest_move_of_a_film_atom_Å": 0.06, "it_and_its_neighbours_Å": "As 0.00 0.00 -2.84; Ni -2.03 -0.01 -4.28; Ni 0.00 2.03 -4.29; Ni 2.04 -0.01 -4.28; Ni 0.00 -2.04 -4.28; Ni 2.06 -0.01 -1.38; Ni 0.00 -2.06 -1.38; Ni -2.06 -0.01 -1.36; Ni 0.00 2.06 -1.36; Al 0.00 0.00 0.06; Al 0.00 -0.01 -5.76; Al -2.07 2.07 -2.84; Al 2.08 2.07 -2.84; Al -2.07 -2.08 -2.84; Al 2.08 -2.08 -2.84"}}, {"site_under_the_outermost_atoms_Å": 5.7, "the_guest_lies": "in the site", "formation_energy_eV": {"rev-vdW-DF2": 0.91, "RPBE": 1.37, "BEEF-vdW": 1.07, "r²SCAN+rVV10": 1.21, "range": "0.46 eV, 40% of their mean size", "signs": "agree"}, "in_rev-vdW-DF2": {"move_off_the_site_Å": 0.01, "height_over_the_clean_face's_outermost_atoms_Å": -5.72, "nearest_neighbours_Å": {"Ni": [2.46, 2.46, 2.46, 2.46, 2.47, 2.47, 2.47, 2.47], "Al": [2.88, 2.93, 2.93, 2.93, 2.93, 2.93]}, "bader_charge_e": -0.33, "largest_move_of_a_film_atom_Å": 0.07, "it_and_its_neighbours_Å": "As 0.00 0.00 -5.72; Ni -2.02 0.00 -4.31; Ni 0.00 -2.02 -4.31; Ni 0.00 2.02 -4.31; Ni 2.02 0.00 -4.31; Ni 2.03 0.00 -7.13; Ni 0.00 2.03 -7.13; Ni -2.03 0.00 -7.13; Ni 0.00 -2.03 -7.13; Al 0.00 0.00 -8.60; Al 2.07 2.07 -5.72; Al 2.07 -2.07 -5.72; Al -2.07 2.07 -5.72; Al -2.07 -2.07 -5.72; Al 0.00 0.00 -2.79"}}], "doubts": ["Some of these results are doubtful; see the notes after them."], "notes_on_the_results": {"doubts": ["The clean slab may be a magnet, as its test with spin gave no usable energy.", "The state at 0.0 Å isn't the lowest that was found. A structure with the guest over 2.4 Å from the site lies 0.51 eV lower, in rev-vdW-DF2 on the structures' mesh, and such structures weren't sought for themselves.", "The state at 5.7 Å may be a magnet, as its test with spin gave no usable energy."]}, "run_times": ["rev-vdW-DF2 single points on a crystal at several volumes in VASP, 2 runs (1 to 2 atoms): 364 to 381 s each on 16 vCPUs (AMD EPYC).", "RPBE single points on a crystal at several volumes in VASP, 2 runs (1 to 2 atoms): 19 to 28 s each on 16 vCPUs (AMD EPYC).", "BEEF-vdW single points on a crystal at several volumes in VASP, 2 runs (1 to 2 atoms): 347 to 385 s each on 16 vCPUs (AMD EPYC).", "r²SCAN+rVV10 single points on a crystal at several volumes in VASP, 2 runs (1 to 2 atoms): 86 to 100 s each on 16 vCPUs (AMD EPYC).", "a search with the learned potential PET-MAD, 4 runs (72 atoms): 48 to 74 s each on 16 vCPUs (AMD EPYC, Intel Xeon).", "rev-vdW-DF2 relaxation of a slab in VASP, with the learned potential PET-MAD choosing the steps, 6 runs (72 atoms): 341 to 1,013 s each on 16 vCPUs (AMD EPYC, Intel Xeon).", "rev-vdW-DF2 single point on a slab in VASP, with Bader's charges by critic2, 4 runs (72 atoms): 399 to 646 s each on 16 vCPUs (Intel Xeon).", "RPBE, BEEF-vdW and r²SCAN+rVV10 single points on a slab in VASP, 4 runs (72 atoms): 1,850 to 2,991 s each on 16 vCPUs (AMD EPYC, Intel Xeon).", "rev-vdW-DF2 test for spin in VASP, 4 runs (72 atoms): 5,121 to 7,020 s each on 16 vCPUs (AMD EPYC).", "rev-vdW-DF2 relaxation of a molecule, and its single points in four functionals, in VASP, 2 runs (2 to 4 atoms): 132 to 254 s each on 16 vCPUs (AMD EPYC)."]}